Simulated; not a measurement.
{"title": "HBr turning NH₂ into NH₃, on GaN(10-10), with one OH on each top Ga and one H on each top N (after 1 HBr)", "sort": "an anion's removal by an acid", "process": "chemical etching, by neutral molecules or atoms in a vacuum, with no ions, light or solvent", "equation": "*Ga + *NH₂ + HBr(g) → *Ga–Br + NH₃(g)", "notation": "A star marks an atom that is bound to the rest of the solid, a dot a dangling bond, and (g) one molecule or atom in the gas. A cation is written with every halogen that touches it, shared ones included, and without its other anions, so that isn't its valence.", "surface": "GaN(10-10), with one OH on each top Ga and one H on each top N. The surface had already been through *Ga + *NH + HBr(g) → *Ga–Br + *NH–H. Each earlier step gave the lowest such product that a search found, whatever its barrier.", "molecules": ["HBr, hydrogen bromide"], "series": [{"series": "A molecule parts over two of the surface's atoms (the etchant: HBr; the proton's relay: none; the earlier steps: 1 × HBr on one anion; the atoms to which its halves are drawn: a cation and NH₂)", "what_changes": "the surface and its site", "here": "GaN(10-10), with one OH on each top Ga and one H on each top N; Ga and NH₂"}, {"series": "A molecule parts over two of the surface's atoms (the etchant: HX; the proton's relay: none; the surface: GaN(10-10), with one OH on each top Ga and one H on each top N; the earlier steps: 1 × HX on one N; the atoms to which its halves are drawn: Ga and NH₂)", "what_changes": "the halogen X", "here": "Br"}], "method": {"slab": "The slab was cut from the bulk crystal, with 4 bilayers and the same ending on its back. That and the lowest 2 bilayers are held. The best arrangements from annealing with the learned potential PET-MAD-S were at most 0.01 eV lower in DFT. For this record DFT relaxed all but the 66 held atoms of the slab's 134 (Ga₄₈N₄₈H₂₅O₁₂Br), in a periodic cell of 10.85 by 10.35 Å at 118° (0.99 nm²) that is 27.5 Å high. The cell's sides and the held atoms' places were set beforehand, with our DFT code, another plane-wave PAW code.", "dft": "Plane-wave PAW DFT in VASP 6.6.1, with a cutoff of 500 eV, the Γ point alone, Gaussian smearing of 0.01 eV and a dipole correction. Each gas is one molecule in a box, at the same cutoff. The PAW datasets are VASP's Br_GW, Ga_d, H_GW, N_GW_new and O_GW_new, whose projectors are applied in real space on slabs. Structures were converged on r²SCAN+rVV10's own forces, to 0.03 eV/Å unless a doubt says otherwise, by our optimiser, in which a learned potential only chooses the next point. Each energy is then a single point from a fresh start, with its total moment held at a whole number. Where a closed shell on a slab had orbitals that polarise easily, or a narrow gap, a start with opposed moments was tried too, and a triplet if that won, if the gap was narrow or, in r²SCAN+rVV10, if one atom had filled and empty levels close together. A molecule with a small gap was tried at other total moments. Other methods began from r²SCAN+rVV10's moments, and on a slab kept an open shell's total. The lowest state is given, and that search can miss a lower one. The values in HSE06-D3(BJ), rev-vdW-DF2 and RPBE are such single points on r²SCAN+rVV10's structures, and not those methods' own minima or saddles. RPBE has no dispersion term, so can put a state that dispersion binds, as it does a large adsorbed molecule, far too high. Short launches in RPBE start each run, seed its spins, and print the charges of r²SCAN+rVV10's orbitals, which they then hold still. Their energies and forces, of which VASP can warn, aren't used. HSE06's exact exchange is on VASP's coarser grid (PRECFOCK = Fast), which by an estimate puts about 1% of such cases off by 0.02 to 0.05 eV, or over 10% of a small value.", "search": "Paths were searched with the potential PET-MAD (PET-MAD-S 1.6, learned from r²SCAN without spin), with D3(BJ) added. From 2 choices of reacting atoms it relaxed 240 poses with the bonds half made, tried to climb from 1 of them to saddles, and drove the bonds from 78 other starts, and found 0 paths. A path, or another reaction altogether, may exist. Beside those counts, a second search from 21 new starts, with another learned potential, offered DFT no further path. The lowest product was also sought by a second search, from new starts.", "zero_point_terms": "They are harmonic, from the vibrations of 15 atoms at and around the reacting bonds, with all the others held. DFT's are from central differences of 0.03 Å, which soften the turning of an X–H, so that a free H₂'s or HF's reads up to about 200i cm⁻¹. "}, "known_errors": ["This sort of step hasn't been checked against measurements. Where 17 saddles from the same search were set against experiments, mostly for small molecules on silicon and metals, r²SCAN+rVV10's energy from the gas was off by 0.38 eV on average (70% of their mean size), and too low in 16. These checks, and any counts of repeated searches, are from calculations in our DFT code, another code. The quickest 26 of 28 steps that were searched afresh in both codes had the same sort of outcome, though in one a search found only a part of the path. Their r²SCAN+rVV10 barriers and other energies differed by a mean 0.018 eV (under 2%), and by at most 0.05 eV but for two reaction energies (0.13 and 0.28 eV), whose searches probably found different products. The other 2 weren't compared.", "In a random 44 steps with a whole barrier, a harder search from another seed moved that by a mean 0.04 eV (3%), and lowered no highest saddle by over 0.05 eV, but in two it found only a barrier 0.3 or 0.5 eV (5 or 48%) higher. Of eight with a partial or stray path, it lowered one by 1.05 eV (75% of those barriers' mean). Of 11 with no barrier, it gave a saddle in one. ", "Energies are electronic ones, extrapolated to no smearing, with no zero-point, thermal or entropy terms and no spin–orbit coupling. They hold for this slab and coverage, and the slab's size wasn't varied for this case.", "A surface that earlier steps prepared may not be in its lowest form. "], "reacting_bonds": {"mechanism_searched": "The molecule's Br goes to Ga. Its H goes to NH₂, which leaves as NH₃.", "where_the_product's_search_began": "over two bonded atoms", "bonds_to_form": ["Ga76–Br135", "N91–H136"], "bonds_to_break": ["Br135–H136"], "bonds_free_to_break_or_stay": ["N91–Ga74", "N91–Ga76"]}, "outcome": "No path for this step was found, so the barrier is unknown. The search ended thus: “The search with the potential found no path.” The product is the lowest that a separate search with the potential found, relaxed by DFT. That was the first search's, and a lower one was then found.", "values": [{"quantity": "barrier", "definition": "No path was found.", "eV": null}, {"quantity": "reaction energy", "definition": "The energy of the products apart less that of the reactants apart. It's negative where the step releases energy.", "eV": {"r²SCAN+rVV10": 0.15, "HSE06-D3(BJ)": 0.02, "rev-vdW-DF2": 0.03, "RPBE": 0.0}, "agreement": "The slab's 3 methods with dispersion agree on the sign, and span 0.13 eV, or 87% of r²SCAN+rVV10's value.", "zero_point_term_to_add_eV": {"r²SCAN+rVV10": 0.04}}, {"quantity": "reaction energy to the lowest product found"}], "states": {"about": "All of these are r²SCAN+rVV10's, unless a key names another method. An atom's number is its place in the cell, and a bonded neighbour is any atom within about 1.3 times the sum of the covalent radii, which at a saddle can be a mere contact. Stiff vibrations are the harmonic ones above 1300 cm⁻¹, of the atoms around the reacting bonds alone. A slab's gap and edges are those of the whole thin slab at its k-points, surface states and underside included, so they aren't the material's own. Where a molecule has no bound empty level, its LUMO is a state of its box. The dipole is the whole cell's, and is positive where its positive end is on top. Bader's charges are from VASP's smooth valence density, in basins that critic2 found, and in tests lay up to 0.23 e from those of our DFT code (about 6% of Si's, and 10% of H's). ", "in_order": [{"state": "the surface before the step", "is": "a minimum", "lengths_Å": {"N91–Ga74": 1.94, "N91–Ga76": 1.93}, "stiff_vibrations_per_cm": [1642, 2837, 3337, 3339, 3380], "bonded_neighbours_Å": {"Ga74": "N80 1.92, N67 1.92, N96 1.93, N91 1.94", "Ga76": "N82 1.92, N69 1.92, N93 1.92, N91 1.93", "N91": "H134 1.02, H109 1.05, Ga76 1.93, Ga74 1.94"}, "bader_charges_e": {"Ga74": 1.64, "Ga76": 1.65, "N91": -1.49}, "gap_eV": {"r²SCAN+rVV10": 2.87, "HSE06-D3(BJ)": 3.83}, "band_edges_from_the_vacuum_eV": {"r²SCAN+rVV10": {"highest_filled": -6.89, "lowest_empty": -4.01}, "HSE06-D3(BJ)": {"highest_filled": -7.5, "lowest_empty": -3.68}}, "dipole_e_Å": -0.22}, {"state": "the arriving gas", "is": "a molecule of HBr", "lengths_Å": {"Br135–H136": 1.42}, "stiff_vibrations_per_cm": [2650], "bonded_neighbours_Å": {"Br135": "H136 1.42", "H136": "Br135 1.42"}, "bader_charges_e": {"Br135": -0.13, "H136": 0.13}, "homo_lumo_gap_eV": {"r²SCAN+rVV10": 6.77, "HSE06-D3(BJ)": 7.31}}, {"state": "the surface after the step", "is": "a minimum", "lengths_Å": {"Ga76–Br135": 2.47}, "stiff_vibrations_per_cm": [3228, 3305], "bonded_neighbours_Å": {"Ga74": "N80 1.89, N96 1.90, N67 1.92, Br135 2.53", "Ga76": "N82 1.90, N93 1.91, N69 1.92, Br135 2.47", "Br135": "Ga85 2.47, Ga76 2.47, Ga74 2.53"}, "bader_charges_e": {"Ga74": 1.56, "Ga76": 1.54, "Br135": -0.44}, "gap_eV": {"r²SCAN+rVV10": 1.63, "HSE06-D3(BJ)": 2.39}, "band_edges_from_the_vacuum_eV": {"r²SCAN+rVV10": {"highest_filled": -6.85, "lowest_empty": -5.22}, "HSE06-D3(BJ)": {"highest_filled": -7.33, "lowest_empty": -4.93}}, "dipole_e_Å": -0.89, "other_bonds_since_the_reactants": "Ga74–Br135 and Ga85–Br135 formed, and Ga85–Br133 parted"}, {"state": "the leaving gas", "is": "a molecule of NH₃", "lengths_Å": {"N91–H136": 1.01}, "stiff_vibrations_per_cm": [1662, 1662, 3443, 3565, 3565], "bonded_neighbours_Å": {"N91": "H136 1.01, H109 1.01, H134 1.01", "H136": "N91 1.01"}, "bader_charges_e": {"N91": -1.2, "H136": 0.39}, "homo_lumo_gap_eV": {"r²SCAN+rVV10": 6.21, "HSE06-D3(BJ)": 6.76}}]}, "structures": {"about": "Positions in Å of the reacting groups and the atoms that hold them, with the vacuum along +z. The minima and saddles are r²SCAN+rVV10's. The slab is periodic in its plane, so two bonded atoms may be printed a cell apart.", "the surface before the step": "N67 0.32 -0.58 14.62; N69 3.10 0.95 14.59; Ga74 -0.05 0.01 16.41; Ga76 2.82 1.59 16.39; N80 -0.96 1.70 16.38; N82 1.88 3.26 16.36; Ga85 2.95 -2.04 17.78; N91 1.54 0.55 17.37; N93 4.51 1.69 17.30; N96 -1.07 -1.36 17.32; H109 1.18 1.17 18.14; H134 1.89 -0.20 17.97", "the surface after the step": "N67 0.32 -0.56 14.63; N69 3.10 0.95 14.61; Ga74 -0.18 -0.02 16.40; Ga76 2.89 1.65 16.39; N80 -0.93 1.72 16.42; N82 1.86 3.24 16.41; Ga85 2.81 -1.86 17.49; N93 4.57 1.69 17.30; N96 -1.10 -1.40 17.32; Br135 1.70 0.27 18.06"}, "notes_on_the_results": {"doubts": ["On the surface after the step, a further molecule has come loose."]}, "run_times": ["search for the lowest product with the learned potential PET-MAD and D3(BJ), 2 runs (134 to 136 atoms): 347 to 572 s each on 16 vCPUs (AMD EPYC).", "r²SCAN+rVV10 relaxation in VASP, with the learned potential PET-MAD choosing the steps (132 atoms): 1,681 s on 16 vCPUs (AMD EPYC).", "r²SCAN+rVV10 single point in VASP, after a rough start in RPBE, 19 runs (132 to 136 atoms): 340 to 696 s each on 32 vCPUs (AMD EPYC, Intel Xeon).", "r²SCAN+rVV10 relaxation of a molecule in VASP, with the learned potential PET-MAD choosing the steps, 3 runs (2 to 4 atoms): 61 to 86 s each on 8 vCPUs (AMD EPYC, Intel Xeon).", "r²SCAN+rVV10 single point of a molecule in VASP, after a rough start in RPBE, 3 runs (2 to 4 atoms): 95 to 127 s each on 8 vCPUs (AMD EPYC, Intel Xeon).", "r²SCAN+rVV10 relaxation in VASP, with the learned potential PET-MAD choosing the steps, 18 runs (132 to 136 atoms): 442 to 1,427 s each on 32 vCPUs (AMD EPYC, Intel Xeon).", "relaxations with the learned potential PET-MAD and D3(BJ), 2 runs (132 to 134 atoms): 139 to 762 s each on 8 vCPUs (AMD EPYC, Intel Xeon).", "search for the step's paths with the learned potential PET-MAD and D3(BJ), 2 runs (136 atoms): 9,703 to 20,159 s each on 16 vCPUs (AMD EPYC).", "starts for a second search with the learned potential PET-MAD and D3(BJ), 2 runs (136 atoms): 352 to 416 s each on 8 vCPUs (AMD EPYC).", "searches for saddles and their ends with a learned potential, and not DFT, 2 runs (136 atoms): 250 to 306 s each on one shared H100.", "single points on a second search's paths with the learned potential PET-MAD and D3(BJ) (136 atoms): 109 s on 4 vCPUs (AMD EPYC).", "r²SCAN+rVV10 search for saddles and their ends in VASP, with the learned potential PET-MAD choosing the steps (136 atoms): 14,076 s on 32 vCPUs (Intel Xeon).", "first guesses at the step's saddles with the learned potential PET-MAD and D3(BJ) (136 atoms): 424 s on 16 vCPUs (AMD EPYC).", "relaxations with a learned potential, and not DFT (132 atoms): 29 s on one shared H100.", "checks of the proposed structures with the learned potential PET-MAD and D3(BJ) (136 atoms): 37 s on 8 vCPUs (Intel Xeon).", "rev-vdW-DF2 single point in VASP, after a rough start in RPBE, 7 runs (132 to 136 atoms): 329 to 1,542 s each on 16 vCPUs (AMD EPYC, Intel Xeon).", "RPBE single point in VASP, after a rough start in RPBE, 7 runs (132 to 136 atoms): 260 to 545 s each on 16 vCPUs (AMD EPYC, Intel Xeon).", "HSE06-D3(BJ) single point in VASP, after a rough start in RPBE, 7 runs (132 to 136 atoms): 735 to 1,264 s each on 32 vCPUs (AMD EPYC, Intel Xeon).", "rev-vdW-DF2 single point of a molecule in VASP, after a rough start in RPBE, 2 runs (2 to 4 atoms): 32 to 33 s each on 8 vCPUs (AMD EPYC).", "RPBE single point of a molecule in VASP, after a rough start in RPBE, 2 runs (2 to 4 atoms): 15 to 18 s each on 8 vCPUs (AMD EPYC).", "HSE06-D3(BJ) single point of a molecule in VASP, after a rough start in RPBE, 2 runs (2 to 4 atoms): 23 to 27 s each on 8 vCPUs (AMD EPYC).", "r²SCAN+rVV10 force constants by finite differences in VASP, 5 runs (132 to 136 atoms): 6,824 to 15,902 s each on 32 vCPUs (AMD EPYC, Intel Xeon).", "r²SCAN+rVV10 force constants by finite differences in VASP, 2 runs (2 to 4 atoms): 238 to 451 s each on 8 vCPUs (AMD EPYC)."]}